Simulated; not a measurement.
{"title": "The resistivity that dilute H adds to RuSi (CsCl type)", "method": "Plane-wave PAW DFT in our DFT code, at 570 eV with a Fermi–Dirac smearing of 0.1 eV. In a small cell of 64 sites, r²SCAN relaxed each defect from one or more shaken starts with no symmetry, and the lowest end was searched for lower electronic and magnetic states in each functional but LAK, which is run without spin, and only where r²SCAN finds no moment. A moment that gains under 0.01 eV is dropped. That form, and up to two within 0.2 eV of it, were then relaxed with their symmetry held in a large cell of 216 sites at the crystal's own lattice, which chose between them. The resistivity is that of a lone defect in the infinite metal, to all orders in the large cell's self-consistent potential (on 3×3×3 k-points), and is averaged over its equivalent sites and orientations. One at.% is one defect for each 100 of the crystal's atoms. PBEsol, RPBE and LAK take the same structure, scaled to their own volume of the crystal. It's the cold, dilute limit, with no phonons, clusters or Kondo effect, and with no spin–orbit coupling unless that is named.", "our tests": "In our r²SCAN tests on about ten symmetric defects in six good metals, a denser mesh or a smearing of 0.04 eV changed the resistivity by at most 2%, and a cell of half the size by at most 4% (or 5% for one very weak scatterer). On 28 impurities' places, about twice as many fresh starts of the same kinds found nothing lower by more than about 0.01 eV, but other kinds of start often did. The functionals' spread is no bound on the error. Every guest between the sites also had a separate search, which began with it in a host atom's place. That found a lower form for about one in twelve, all in compounds, and their records give that form or tell of it. About half of all the guests between the sites also had a wider search in VASP, which led to a form lower than ours for about 4% of them, so some of the rest probably have one too. Where H, B, C, N, O, F, P, S, Cl or Ar stands for a host atom, it was also searched from farther off that site. That found a lower form or pair at about one site in five, as their records say. Other guests had that search only in a few roomy hosts. About 600 of the searched sites also had a wider search in VASP, which led to a still lower form or pair at about 4% of them, so some of the rest probably have one too.", "lab check": "This method passed its lab check on elemental metals. The main method differed from the measured residual resistivities of 67 solutes and vacancies, in 12 elemental metals, by 30% on average, where our limit for passing is 35%. The 6 vacancies were off by a factor of 1.6 on average (5 too high), and the 12 solutes in cobalt by a factor of 1.6 on average (11 too low). The worst was a magnetic solute, too low by a factor of 4.9 in r²SCAN, but within a quarter in three other functionals. The main method differed from 6 less certain values, among them Ru's only two, by a factor of 2.3 on average. We found no measurement for Rh, Ir or a compound.", "host": {"formula": "RuSi", "structure": "CsCl type", "space group": "Pm-3m (221)", "a, b and c in r²SCAN, Å": [2.914, 2.914, 2.914]}, "defects": [{"defect": "H between the sites", "the added resistivity in the dilute limit, in µΩ·cm per at.%, as a mean over directions": {"r²SCAN": 1.51, "PBEsol": 1.33, "RPBE": 1.31, "LAK": 1.6}, "the methods' range, as % of their mean": 20, "that resistivity from the small cell, in r²SCAN": {"relaxed": 1.87}, "the relaxed defect, in r²SCAN": {"nearest atoms' distances from it, Å (and those of their sites in the perfect crystal)": ["2 Ru at 1.67 (1.61)", "2 Si at 1.81 (1.65)"], "largest move of a host atom, Å": 0.17, "swelling of the crystal at a fixed number of sites, Å³, from the stress": 5.1, "Bader charge, e": -0.44, "host atoms' median Bader charges, e": {"Si": 0.77, "Ru": -0.77}}, "search": {"starts": 5, "of which ended in this form": 5}, "doubts": ["Some of these results are doubtful; see the notes after them."], "notes_on_the_results": {"doubts": ["The small cell's value is 24% higher, so the large one's may not have converged."]}}, {"defect": "H bound to a vacancy on the Si site", "the added resistivity in the dilute limit, in µΩ·cm per at.%, as a mean over directions": {"r²SCAN": 7.05, "PBEsol": 6.24, "RPBE": 6.08, "LAK": 7.02}, "the methods' range, as % of their mean": 15, "that resistivity from the small cell, in r²SCAN": {"relaxed": 11.4, "with the host's atoms left on their sites": 15.6}, "the relaxed defect, in r²SCAN": {"nearest atoms' distances from it, Å (and those of their sites in the perfect crystal)": ["2 Ru at 1.76 (1.76)"], "largest move of a host atom, Å": 0.1, "distance from the site's middle, Å": 1.08, "swelling of the crystal at a fixed number of sites, Å³, from the stress": -5.2, "Bader charge, e": -0.12, "host atoms' median Bader charges, e": {"Si": 0.78, "Ru": -0.77}}, "search": {"starts": 6, "of which ended in this form": 4, "next lowest ends, in r²SCAN": [{"eV higher, in the small cell": 2.9, "nearest atoms": {"Ru": 3}, "shortest distance, Å": 1.63}]}, "doubts": ["Some of these results are doubtful; see the notes after them."], "notes_on_the_results": {"doubts": ["The small cell's value is 62% higher, so the large one's may not have converged.", "In r²SCAN, PBEsol, RPBE and LAK the program warns that the defect's disturbance fills the supercell."]}}, {"defect": "H bound to a vacancy on the Ru site", "the added resistivity in the dilute limit, in µΩ·cm per at.%, as a mean over directions": {"r²SCAN": 3.88, "PBEsol": 3.88, "RPBE": 3.87, "LAK": 3.91}, "the methods' range, as % of their mean": 1, "that resistivity from the small cell, in r²SCAN": {"relaxed": 4.01, "with the host's atoms left on their sites": 4.43}, "the relaxed defect, in r²SCAN": {"nearest atoms' distances from it, Å (and those of their sites in the perfect crystal)": ["1 Ru at 1.63 (1.69)"], "largest move of a host atom, Å": 0.16, "distance from the site's middle, Å": 1.23, "swelling of the crystal at a fixed number of sites, Å³, from the stress": -3.1, "Bader charge, e": -0.28, "host atoms' median Bader charges, e": {"Si": 0.77, "Ru": -0.77}}, "search": {"starts": 6, "of which ended in this form": 5, "next lowest ends, in r²SCAN": [{"eV higher, in the small cell": 0.97, "nearest atoms": {"Si": 2}, "shortest distance, Å": 1.64}]}}], "where it sits": {"about": "Each place's energy over the lowest one's, in eV, with any host atom that it replaces returned to the crystal. Vibrations are left out, and this doesn't say how much dissolves. The energies depend on the host's chemical potentials, and are given at the two outer bounds, where one of its own point defects costs nothing. A compound that forms a second phase first can stop an eV or more short of either. A functional is left out if those defects lack it, or if in it they would form by themselves. A place that is lowest at both bounds is lowest at any composition, and otherwise these don't settle it. From the small cell to the large one, the difference between the host's two chemical potentials moves in r²SCAN by about 0.8 eV at the bound that is rich in Ru and 0.3 eV at the bound that is rich in Si, so these energies may not have converged.", "at the bound that is rich in Ru": {"bound to a vacancy on the Si site": {"r²SCAN": 0.0, "PBEsol": 0.0, "RPBE": 0.0}}, "at the bound that is rich in Si": {"between the sites": {"r²SCAN": 0.99, "PBEsol": 0.93, "RPBE": 0.87}, "bound to a vacancy on the Ru site": {"r²SCAN": 0.0, "PBEsol": 0.0, "RPBE": 0.0}}, "halfway between those": {"between the sites": {"r²SCAN": 0.72, "PBEsol": 0.27, "RPBE": 0.3}, "bound to a vacancy on the Si site": {"r²SCAN": 0.0, "PBEsol": 0.0, "RPBE": 0.0}, "bound to a vacancy on the Ru site": {"r²SCAN": 0.09, "PBEsol": 0.11, "RPBE": 0.05}}}, "series": ["The resistivity of H between the sites in conductors for wiring", "The resistivity of foreign atoms between the sites of RuSi (CsCl type)", "The resistivity of H in place of an atom in conductors for wiring", "The resistivity of foreign atoms on the Si site of RuSi (CsCl type)", "The resistivity of foreign atoms on the Ru site of RuSi (CsCl type)"], "structures, in r²SCAN": {"crystal": {"primitive vectors, Å": [[2.9138, 0.0, 0.0], [0.0, 2.9138, 0.0], [0.0, 0.0, 2.9138]], "atoms, Å": ["Si 1.4569 1.4569 1.4569", "Ru 0 0 0"], "supercell, in primitive vectors": [[3, 3, 3], [-3, 3, -3], [-3, -3, 3]]}, "H between the sites": {"place in the crystal, Å": [0.0, 0.69, 1.457], "nearest atoms, from there": ["H 0 0 0", "Ru 0 -0.723 -1.51", "Ru 0 -0.723 1.51", "Si -1.601 0.85 0", "Si 1.601 0.85 0", "Si 1.48 -2.182 0", "Si -1.48 -2.182 0", "Ru 0 2.205 -1.462", "Ru 0 2.205 1.462", "Ru 2.91 -0.687 -1.457", "Ru 2.91 -0.687 1.457", "Ru -2.91 -0.687 -1.457", "Ru -2.91 -0.687 1.457", "Si -1.464 0.768 2.927", "Si 1.464 0.768 2.927", "Si 1.464 0.768 -2.927", "Si -1.464 0.768 -2.927", "Ru 0 -3.616 1.456", "Ru 0 -3.616 -1.456", "Si 1.464 -2.157 2.923", "Si 1.464 -2.157 -2.923", "Si -1.464 -2.157 2.923", "Si -1.464 -2.157 -2.923", "Si -1.453 3.686 0", "Si 1.453 3.686 0"]}, "H bound to a vacancy on the Si site": {"place in the crystal, Å": [1.457, 1.457, 1.457], "nearest atoms, from there": ["H 0.762 0.762 0", "Ru 1.447 1.447 -1.463", "Ru 1.447 1.447 1.463", "Ru -1.483 -1.483 -1.487", "Ru -1.483 -1.483 1.487", "Ru 1.498 -1.492 -1.49", "Ru 1.498 -1.492 1.49", "Ru -1.492 1.498 -1.49", "Ru -1.492 1.498 1.49", "Si -2.815 0.002 0", "Si 0.002 -2.815 0", "Si -0.013 -0.013 2.831", "Si -0.013 -0.013 -2.831", "Si 2.885 -0.042 0", "Si -0.042 2.885 0", "Si -2.903 -2.903 0", "Si 2.904 2.904 0", "Si 0.002 -2.906 2.904", "Si 0.002 -2.906 -2.904", "Si -2.906 0.002 2.904", "Si -2.906 0.002 -2.904", "Si -0.005 2.906 -2.909", "Si 2.906 -0.005 2.909", "Si 2.906 -0.005 -2.909", "Si -0.005 2.906 2.909", "Si 2.906 -2.913 0", "Si -2.913 2.906 0"]}, "H bound to a vacancy on the Ru site": {"place in the crystal, Å": [0.0, 0.0, 0.0], "nearest atoms, from there": ["H 0 1.226 0", "Si 1.367 -1.36 -1.367", "Si 1.367 -1.36 1.367", "Si -1.367 -1.36 -1.367", "Si -1.367 -1.36 1.367", "Si -1.474 1.405 1.474", "Si 1.474 1.405 1.474", "Si 1.474 1.405 -1.474", "Si -1.474 1.405 -1.474", "Ru 0 2.856 0", "Ru 0 -2.91 0", "Ru 2.918 -0.001 0", "Ru -2.918 -0.001 0", "Ru 0 -0.001 2.918", "Ru 0 -0.001 -2.918", "Ru 0 2.908 -2.903", "Ru 2.903 2.908 0", "Ru -2.903 2.908 0", "Ru 0 2.908 2.903", "Ru 0 -2.91 2.912", "Ru 0 -2.91 -2.912", "Ru 2.912 -2.91 0", "Ru -2.912 -2.91 0", "Ru 2.923 -0.005 2.923", "Ru 2.923 -0.005 -2.923", "Ru -2.923 -0.005 2.923", "Ru -2.923 -0.005 -2.923"]}}, "run_times": ["r²SCAN relaxation of the perfect crystal in our DFT code (2 atoms): 6 s on 8 vCPUs (AMD EPYC).", "r²SCAN relaxations from several starts, without symmetry, in our DFT code, 3 runs (64 to 65 atoms): 901 to 1,777 s each on 16 vCPUs (AMD EPYC 9755, Intel Xeon 6975P-C).", "r²SCAN search for lower electronic states in our DFT code, 3 runs (64 to 65 atoms): 223 to 1,060 s each on 16 vCPUs (AMD EPYC, AMD EPYC 9R45, Intel Xeon).", "PBEsol stresses of the perfect crystal, for its volume, in our DFT code (2 atoms): 8 s on 8 vCPUs (AMD EPYC).", "PBEsol search for lower electronic states in our DFT code, 3 runs (64 to 65 atoms): 95 to 196 s each on 16 vCPUs (AMD EPYC, Intel Xeon).", "RPBE stresses of the perfect crystal, for its volume, in our DFT code (2 atoms): 8 s on 8 vCPUs (AMD EPYC).", "RPBE search for lower electronic states in our DFT code, 3 runs (64 to 65 atoms): 156 to 307 s each on 16 vCPUs (AMD EPYC 9755, Intel Xeon, Intel Xeon 6975P-C).", "r²SCAN relaxation in our DFT code, 3 runs (216 to 217 atoms): 240 to 515 s each on 16 vCPUs (AMD EPYC 9R45, Intel Xeon).", "r²SCAN residual resistivity in our DFT code, 8 runs (64 to 217 atoms): 74 to 926 s each on 16 vCPUs (AMD EPYC, AMD EPYC 9755, Intel Xeon, Intel Xeon 6975P-C).", "PBEsol residual resistivity in our DFT code, 3 runs (216 to 217 atoms): 230 to 654 s each on 16 vCPUs (AMD EPYC, Intel Xeon, Intel Xeon 6975P-C).", "RPBE residual resistivity in our DFT code, 3 runs (216 to 217 atoms): 353 to 653 s each on 16 vCPUs (AMD EPYC, Intel Xeon).", "LAK stresses of the perfect crystal, for its volume, in our DFT code (2 atoms): 13 s on 8 vCPUs (AMD EPYC).", "LAK residual resistivity in our DFT code, 3 runs (216 to 217 atoms): 249 to 1,030 s each on 16 vCPUs (AMD EPYC 9755, AMD EPYC 9R45, Intel Xeon).", "r²SCAN single point on the perfect supercell in our DFT code, 2 runs (64 to 216 atoms): 9 to 50 s each on 16 vCPUs (AMD EPYC, Intel Xeon).", "PBEsol single point on the perfect supercell in our DFT code (216 atoms): 47 s on 16 vCPUs (Intel Xeon).", "RPBE single point on the perfect supercell in our DFT code (216 atoms): 43 s on 16 vCPUs (Intel Xeon Platinum 8488C).", "r²SCAN stresses of the perfect crystal, for its volume, in our DFT code (2 atoms): 15 s on 8 vCPUs (AMD EPYC)."]}